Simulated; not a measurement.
{"property": "core-level binding energies and their shifts (XPS)", "surface": "bare β-Ga₂O₃(010)", "species": "Hacac (acetylacetone (enol)), after a reaction on the surface. It is split into C5H7O2 (bonded to the surface's Ga) and H (bonded to the surface's O). Within the adsorbate 1 O–H bond opened.", "structure_from": "r²SCAN+rVV10 in our DFT code relaxed it, after a search with a learned potential. That search was for the whole adsorbate and met this product on the way, so other products may lie lower, and the barrier to it wasn't calculated. In that functional it lies at -3.34 eV from the clean slab and the free adsorbate.", "series": ["Core levels of the products of the adsorption of Hacac on bare oxides, changing the oxide", "Core levels of the products of the adsorption of Hacac on β-Ga₂O₃(010), changing how the surface is ended"], "slab": "The slab was cut from the bulk crystal, with 6 planes, of which the lowest 2 are held. Its back is bare and relaxed. Here its cell has 48 Ga, 74 O, 5 C and 8 H in all, on 1.37 nm², which makes 0.73 of the added species per nm². The clean face is metastable, as a rearranged form of a slab of 120 atoms lies about 1.2 eV lower in r²SCAN+rVV10.", "definition": "A binding energy is the energy that takes one electron out of that atom's core shell, with the other electrons relaxed and the nuclei held, as in the main line of an X-ray photoelectron spectrum (XPS). It counts from the clean face's vacuum level, with the substrate's own lines held where they are on the clean face, as spectra are aligned in practice. A measured spectrum counts from the sample's Fermi level, and so lies several eV lower, so it's the distances between the lines here, the substrate's included, that compare with one. A shift is this line less the other, so that a positive one is a higher binding energy. Its initial-state part is the change in the depth of the shell's Kohn–Sham level without a hole, and its final-state part is the rest, which is negative where the hole is better screened. Satellites, multiplets and vibrations are left out.", "method": "Plane-wave PAW DFT in VASP 6.6.1, in r²SCAN, HSE06 and PBEsol, all on that one structure, with a cutoff of 450 eV, real-space projectors, Gaussian smearing of 0.05 eV, the Γ point, and the Coulomb kernel cut off across the vacuum. The PAW files are Ga_d, O, C and H. Each energy is the difference of two self-consistent total energies, with and without the hole (ΔSCF). The hole is spherical and has no spin, and the rest of the core is frozen. The runs have no spin. The electron leaves the slab. Our own classical correction turns the thin slab, with a hole in every cell, into a thick solid with one hole. It treats the hole as a charge in a layered dielectric (after Komsa and Pasquarello, Phys. Rev. Lett. 110, 095505, 2013), whose permittivity is the slab's own answer to a field in r²SCAN. With a hole the bands' fillings are held, with few or no empty bands, so VASP's warnings of too few bands and of their order are expected. The energy is minimised until a step gains under 3 meV, or for at most 16 steps (twice, if those still gain over 30), in PBEsol from the ground state's orbitals, and then in each other functional from the last one's. That aims at the state which grows out of the ground state, though where the hole pulls an empty level down, electrons can drift into it. Charges are Bader's, from critic2, and count the hole's own. They're only a rough guide to a shift, since a hole makes its atom's basin swell, and the border between two atoms of one element moves easily. So a species' gain of Bader electrons overstates what the hole draws from the slab, most of all where its atom is bonded to the surface. A bond here is a distance within about 0.4 Å of the sum of two covalent radii.", "scale": "The calculation gives only differences, so each functional is made to match one measured line of each element, which no shift depends on: O 1s at 539.9 eV in H2O gas (as given by Ozaki et al., 2016); C 1s at 290.84 eV in CH4 gas (as given by Wang and Chong, 2025); Ga 2p3/2 at 1116.4 eV from the Fermi level in gallium (as given by the X-Ray Data Booklet), with HSE06 made to match r²SCAN on GaMe3 gas instead. ", "known_errors": "Our lab check was on OH, water and small molecules on oxides, half of them on TiO₂. r²SCAN missed 14 measured shifts between two lines of one element in one sample by 0.30 eV on average, or 11% of their mean size (HSE06 by 0.31 eV and PBEsol by 0.29 eV), and by 1.1 at most, and had the right sign in 14 of the 14 of 0.2 eV or more. It missed 4 distances between lines of unlike elements by 0.34 eV on average, or 0.16% (HSE06 by 0.26 eV and PBEsol by 0.53 eV), and by 0.5 at most. That met our own marks. It had no case like this one, with such a species on this sort of substrate, so these values' errors may be larger. The scale of Ga is set in a metallic crystal, and carries over to other materials less well. On such scales r²SCAN's binding energies of gases were off from measurements by -0.1 to +0.1 eV for Sn, -1.2 to -0.3 eV for Ti, -1.1 to -0.3 eV for Cr, +0.3 to +0.4 eV for Fe and +0.2 to +0.9 eV for Co (at most 0.3%), and no other element was tested. A distance between such a line and another element's has that error too, and shifts between like compounds should be surer. On the molecules by which we chose the PAW files, r²SCAN's shifts differed on average from those of all-electron PySCF, whose whole core relaxes, by 0.03 eV for O (2%; 8 molecules; 0.05 eV in the final-state part alone), 0.05 eV for C (1%; 10 molecules; 0.03 eV in the final-state part alone) and 0.04 eV for Ga (2%; 4 molecules; 0.29 eV in the final-state part alone). In tests on a few insulators and semiconductors, a line moved by 0.03 eV on average and 0.16 at most with the holes twice as far apart, at the same coverage (21 holes, in PBEsol); by 0.03 eV on average and 0.10 at most with a thicker slab (9 holes, in PBEsol); by 0.01 eV on average and 0.08 at most with a finer k-mesh (15 holes, in PBEsol); by 0.03 eV on average and 0.13 at most with a cutoff of 600 eV and exact projectors (9 holes, in r²SCAN). Between our thin slabs of one compound, the distance of the substrate's own lines from each other varies by up to about 0.4 eV (0.7 in SrTiO₃). No shift of a surface species from a free molecule was checked against measurements, and such a one also has the error of the face's vacuum level. The lines are for this coverage, and include the field of the species in the other cells. In three PBEsol tests outside metals, a quarter of the coverage moved a line by 0.14 to 0.37 eV, or 14 to 27% of the species' change to the vacuum level. A line also depends on its structure: bonds 0.02 Å shorter moved one molecule's Hf 4f by 0.22 eV.", "substrate": {"about": "Its own lines are of a hole on one atom near the clean slab's middle, which is only 4 Å under its outermost atoms, moved by their initial-state shifts to the mean of that element's atoms there.", "binding_energy_eV": {"Ga 2p3/2": {"r²SCAN": 1123.11, "HSE06": 1123.21, "PBEsol": 1122.89}, "O 1s": {"r²SCAN": 536.34, "HSE06": 536.29, "PBEsol": 536.42}}, "standard_deviation_of_those_atoms'_levels_in_r²SCAN_eV": {"Ga": 0.11, "O": 0.21}, "electronic_permittivity_in_the_slab's_middle_in_r²SCAN": 3.9, "change_of_the_vacuum_level_from_the_clean_face's_in_r²SCAN_eV": -1.35}, "lines": [{"line": "O 1s", "atom": "O1", "which_is": "O in C5H7O2, bonded to C, and to Ga of the surface", "atoms_like_it_with_itself": 2, "bond_lengths_ang": {"C": [1.28], "surface Ga": [1.91]}, "height_over_the_clean_face's_outermost_heavy_atom_ang": 1.8, "binding_energy_eV": {"r²SCAN": 538.3, "HSE06": 538.28, "PBEsol": 538.33}, "shifts": [{"from": "the substrate's own line", "eV": {"r²SCAN": 1.95, "HSE06": 1.99, "PBEsol": 1.9}, "initial-state_part_in_r²SCAN_eV": 1.44, "final-state_part_in_r²SCAN_eV": 0.51}, {"from": "free Hacac's O bonded to C", "eV": {"r²SCAN": 1.08, "HSE06": 1.1, "PBEsol": 1.0}, "initial-state_part_in_r²SCAN_eV": 2.32, "final-state_part_in_r²SCAN_eV": -1.24}], "in_r²SCAN": {"bader_charge_without_and_with_the_hole_e": [-1.22, -0.74], "species'_gain_of_bader_electrons_with_the_hole": 0.21, "range_of_the_like_atoms'_initial-state_shifts_from_this_one_eV": [0.0, 0.25], "correction_for_the_hole's_images_already_included_eV": 2.56}}, {"line": "C 1s", "atom": "C2", "which_is": "C in C5H7O2, bonded to O and 2 C", "atoms_like_it_with_itself": 2, "bond_lengths_ang": {"O": [1.28], "C": [1.39, 1.5]}, "height_over_the_clean_face's_outermost_heavy_atom_ang": 3.0, "doubt": "Its energy was slow to settle, probably as electrons drifted into a level that the hole pulls down. So every functional's value may include some or all of that transfer, and a measured line may be split, or lie higher. ", "binding_energy_eV": {"r²SCAN": 293.29, "HSE06": 293.58, "PBEsol": 293.19}, "shifts": [{"from": "free Hacac's C bonded to O and 2 C (the mean of 2 such atoms, at 292.87 eV in r²SCAN)", "eV": {"r²SCAN": 0.43, "HSE06": 0.53, "PBEsol": 0.33}, "initial-state_part_in_r²SCAN_eV": 1.79, "final-state_part_in_r²SCAN_eV": -1.36}], "in_r²SCAN": {"bader_charge_without_and_with_the_hole_e": [0.72, -0.38], "species'_gain_of_bader_electrons_with_the_hole": 0.27, "correction_for_the_hole's_images_already_included_eV": 2.6}}, {"line": "C 1s", "atom": "C3", "which_is": "C in C5H7O2, bonded to 3 H and C", "atoms_like_it_with_itself": 2, "bond_lengths_ang": {"H": [1.09, 1.09, 1.1], "C": [1.48]}, "height_over_the_clean_face's_outermost_heavy_atom_ang": 2.6, "binding_energy_eV": {"r²SCAN": 291.08, "HSE06": 291.14, "PBEsol": 291.0}, "shifts": [{"from": "free Hacac's C bonded to 3 H and C (the mean of 2 such atoms, at 291.05 eV in r²SCAN, which lie from 290.88 to 291.21)", "eV": {"r²SCAN": 0.03, "HSE06": 0.05, "PBEsol": -0.04}, "initial-state_part_in_r²SCAN_eV": 1.18, "final-state_part_in_r²SCAN_eV": -1.15}], "in_r²SCAN": {"bader_charge_without_and_with_the_hole_e": [-0.07, -1.16], "species'_gain_of_bader_electrons_with_the_hole": 0.13, "range_of_the_like_atoms'_initial-state_shifts_from_this_one_eV": [0.0, 0.31], "correction_for_the_hole's_images_already_included_eV": 2.62}}, {"line": "C 1s", "atom": "C4", "which_is": "C in C5H7O2, bonded to H and 2 C", "atoms_like_it_with_itself": 1, "bond_lengths_ang": {"H": [1.08], "C": [1.39, 1.39]}, "height_over_the_clean_face's_outermost_heavy_atom_ang": 3.2, "binding_energy_eV": {"r²SCAN": 290.63, "HSE06": 290.67, "PBEsol": 290.66}, "shifts": [{"from": "free Hacac's C bonded to H and 2 C", "eV": {"r²SCAN": 0.49, "HSE06": 0.51, "PBEsol": 0.42}, "initial-state_part_in_r²SCAN_eV": 1.56, "final-state_part_in_r²SCAN_eV": -1.07}], "in_r²SCAN": {"bader_charge_without_and_with_the_hole_e": [0.14, -1.26], "species'_gain_of_bader_electrons_with_the_hole": 0.17, "correction_for_the_hole's_images_already_included_eV": 2.67}}, {"line": "Ga 2p3/2", "atom": "Ga5", "which_is": "surface Ga bonded to 3 O, and to O of the species", "atoms_like_it_with_itself": 1, "bond_lengths_ang": {"O": [1.76, 1.83, 1.85], "species O": [1.93]}, "height_over_the_clean_face's_outermost_heavy_atom_ang": -0.2, "binding_energy_eV": {"r²SCAN": 1122.98, "HSE06": 1123.07, "PBEsol": 1122.82}, "shifts": [{"from": "the substrate's own line", "eV": {"r²SCAN": -0.13, "HSE06": -0.15, "PBEsol": -0.08}, "initial-state_part_in_r²SCAN_eV": -0.13, "final-state_part_in_r²SCAN_eV": 0.0}], "in_r²SCAN": {"bader_charge_without_and_with_the_hole_e": [1.89, 2.29], "correction_for_the_hole's_images_already_included_eV": 2.28}}, {"line": "Ga 2p3/2", "atom": "Ga6", "which_is": "surface Ga bonded to 3 O, and to O of the species", "atoms_like_it_with_itself": 1, "bond_lengths_ang": {"O": [1.82, 1.85, 1.93], "species O": [1.91]}, "height_over_the_clean_face's_outermost_heavy_atom_ang": 0.1, "binding_energy_eV": {"r²SCAN": 1123.82, "HSE06": 1123.95, "PBEsol": 1123.59}, "shifts": [{"from": "the substrate's own line", "eV": {"r²SCAN": 0.71, "HSE06": 0.74, "PBEsol": 0.7}, "initial-state_part_in_r²SCAN_eV": 0.57, "final-state_part_in_r²SCAN_eV": 0.14}], "in_r²SCAN": {"bader_charge_without_and_with_the_hole_e": [1.96, 2.35], "correction_for_the_hole's_images_already_included_eV": 2.32}}, {"line": "O 1s", "atom": "O7", "which_is": "surface O bonded to H and 2 Ga", "atoms_like_it_with_itself": 1, "bond_lengths_ang": {"H": [0.96], "Ga": [1.93, 1.93]}, "height_over_the_clean_face's_outermost_heavy_atom_ang": -0.2, "binding_energy_eV": {"r²SCAN": 538.01, "HSE06": 537.98, "PBEsol": 537.97}, "shifts": [{"from": "the substrate's own line", "eV": {"r²SCAN": 1.66, "HSE06": 1.69, "PBEsol": 1.55}, "initial-state_part_in_r²SCAN_eV": 0.86, "final-state_part_in_r²SCAN_eV": 0.8}], "in_r²SCAN": {"bader_charge_without_and_with_the_hole_e": [-1.27, -0.84], "correction_for_the_hole's_images_already_included_eV": 2.27}}], "agreement_of_the_functionals": {"shifts_whose_sign_they_agree_on": 6, "shifts_whose_sign_they_disagree_on": 0, "other_shifts_within_0.1_eV_of_zero_in_one_or_more": 2, "their_mean_span": "0.10 eV, or 13% of the shifts' mean size"}, "clean_face's_top_atoms'_binding_energies_in_r²SCAN_eV": ["O bonded to 2 Ga, 0.0 Å deep: 535.48", "Ga bonded to 3 O, 0.4 Å deep: 1123.61", "O bonded to 3 Ga, 0.0 Å deep: 536.66", "Ga bonded to 4 O, 0.4 Å deep: 1123.31", "Ga bonded to 6 O, 1.5 Å deep: 1123.10", "O bonded to 4 Ga, 1.7 Å deep: 536.50", "Ga bonded to 4 O, 1.5 Å deep: 1122.93", "O bonded to 3 Ga, 1.7 Å deep: 536.18"], "structure": {"about": "In Å, with z along the outward normal. The atoms with lines are numbered, and the rest of the species and the slab's nearest atoms follow.", "cell_ang": [[11.595, 0.0, 0.0], [-2.913, 11.854, 0.0], [0.0, 0.0, 23.0]], "atoms": ["O1 0.00 0.00 0.00", "C2 0.57 -0.14 1.14", "C3 4.28 0.63 0.79", "C4 1.94 -0.02 1.38", "Ga5 3.33 1.95 -2.02", "Ga6 0.70 -0.31 -1.75", "O7 -0.98 -1.24 -2.00", "C 2.85 0.47 0.44", "O 2.47 0.78 -0.75", "C -0.36 -0.45 2.27", "H 4.45 0.61 1.86", "H 4.70 1.54 0.34", "H 4.80 -0.22 0.31", "H 2.30 -0.22 2.37", "H -1.13 0.33 2.31", "H -0.87 -1.39 2.06", "H 0.15 -0.51 3.22", "H -1.47 -1.20 -1.17", "O 4.95 2.63 -1.80", "O 2.01 -1.57 -1.90", "O 1.90 3.09 -1.97", "O 0.62 0.72 -3.29", "O 3.31 0.78 -3.45", "Ga -2.25 -1.10 -3.44", "O 4.70 -1.23 -1.86", "O 7.91 -1.53 -1.86", "O -2.42 -3.10 -3.54", "O -1.05 -1.08 -4.91", "O -2.47 0.84 -3.42", "Ga 3.41 1.78 -5.01", "O 0.60 -3.22 -3.64", "Ga 6.32 -0.76 -2.28", "Ga 6.08 2.61 -3.24", "Ga 0.58 -0.23 -4.92", "O 3.34 4.74 -3.63", "Ga 2.02 4.90 -2.30", "Ga 0.41 2.67 -3.28", "Ga -0.91 -4.22 -3.37", "Ga 1.90 -3.36 -2.29", "Ga 3.52 -1.14 -3.32", "O -0.77 2.74 -1.84"]}, "run_times": ["the ground state of a slab in VASP, in PBEsol and then r²SCAN and then HSE06, with its answer to a field (135 atoms): 2,755 s on 16 vCPUs (AMD EPYC).", "a core hole of a slab in VASP, in PBEsol and then r²SCAN and then HSE06, 7 runs (135 atoms): 1,921 to 4,178 s each on 16 vCPUs (AMD EPYC, Intel Xeon)."]}